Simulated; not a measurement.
{"formula": "Y2Be2FeSi2O10", "space_group": "P2_1/c", "property": "band gap", "method": {"name": "HSE06, without phonons or spin–orbit coupling", "program": "dft", "known_error": "In our tests on 44 magnetic insulators of 3d metals, HSE06 missed the measured gap, mostly an edge of absorption, by 0.7 eV on average, and was usually too wide."}, "notes": ["Excitations within a partly filled d shell can absorb light far below this gap.", "Coordinates of k are in the reciprocal axes of the conventional cell.", "The remaining notes are on the crystal's structure and ground state.", "r²SCAN+U can choose the wrong magnetic order, or give one to a crystal that really has none."], "caution": "The crystal's structure or ground state is in some doubt; see the notes after the results.", "values": {"band_gap_eV": 4.22, "gap_type": "direct", "valence_top_at": "Γ", "conduction_bottom_at": "Γ", "least_direct_gap_eV": 4.22, "sizes_of_the_largest_moments_within_atomic_spheres_μB": {"Fe": 3.41}}, "structure": {"cell": {"a": 4.747, "b": 7.499, "c": 9.944, "beta": 90.61}, "sites": [["Y", "4e", 0.0011, 0.1071, 0.6714], ["Be", "4e", 0.4648, 0.5867, 0.3346], ["Fe", "2a", 0, 0, 0], ["Si", "4e", 0.4814, 0.2201, 0.4222], ["O", "4e", 0.2013, 0.0874, 0.1674], ["O", "4e", 0.2389, 0.0851, 0.4706], ["O", "4e", 0.3079, 0.6521, 0.1954], ["O", "4e", 0.3143, 0.1073, 0.8579], ["O", "4e", 0.324, 0.7133, 0.4506]], "relaxed_in": "r²SCAN+U (U = 2.5 eV on Fe)", "starting_structure": "a calculated one from the Materials Project"}, "ground_state": {"method": "r²SCAN+U", "program": "dft", "energy_above_hull_meV_per_atom": 0, "band_gap_eV": 3.63, "magnetic_order": "antiferromagnetic", "kind_of_order_is_decided_in_this_method": false}, "notes_on_the_results": {"notes": ["The valence bands are as high at the zone-boundary point k = (0.5, 0, 0), to within 0.01 eV.", "The remaining notes are on the crystal's structure and ground state.", "The magnetic order is undecided, since the lowest states are too close to rank with confidence.", "The gap depends on the order: in r²SCAN+U and on the same k-points, another state, with a net moment of 4.0 μB per formula unit, has a gap that is 0.09 eV narrower."]}, "run_times": {"this_property": ["HSE06 single point with band energies (34 atoms, 16 k-points, bands at 4 k-points, spin-polarised): 94 s on 16 vCPUs (AMD EPYC)."]}}